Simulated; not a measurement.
{"step": "CCHCO* → CHC* + CO*", "face": "Ir(100)", "about": "Part of a network of reactions for the thermal atomic layer deposition of Ir on itself. The slab was cut from the crystal at rev-vdW-DF2's lattice (a = 3.859 Å), and is 7.7 Å thick, with its lowest 60% of atoms held. In rev-vdW-DF2 its surface energy is 22% above that of the lowest face that was tried, (111). In rev-vdW-DF2's tests of this slab with Cl, CO and an adatom, a finer k-mesh than the energies' moved an energy of adsorption by up to 0.009 eV (0.5%), a wider cell (where the site was the same) by 0.02 eV (0.9%), and more held layers by 0.06 eV (3.3%), where the percentages are of those energies' mean size. This face is as it was cut. A real clean Ir(100) takes on a denser, nearly hexagonal top layer, which many adsorbates undo, and which wasn't calculated.", "method": "Plane-wave PAW DFT in our DFT code. rev-vdW-DF2 made the structures and vibrations, from starts that learned potentials proposed, and r²SCAN+rVV10, optB88-vdW and RPBE are single points on those structures. optB88-vdW is close kin to rev-vdW-DF2, so their agreement shows little, and RPBE has no dispersion, so it binds large fragments too weakly. A star marks what is adsorbed. Each fragment is alone in its cell on a clean face, where a film that grows is crowded and rough. Energies are electronic, with no zero-point energy unless they say so. The slab is Ir80, with its lowest 48 atoms held, in a cell of 1.19 nm² by 25 Å, with a dipole correction. Its k-mesh is 2×2 shifted for structures and 3×3 shifted for energies, which are extrapolated from a Gaussian smearing of 0.2 eV. Each energy had a search for lower electronic states. rev-vdW-DF2's also tested for a magnet, and the other methods have spin only where it found one. Wavenumbers are with the slab held still, so by the reduced mass the stretch of a bond to one of its atoms is too low, by up to about half where that atom is much the lighter. Reactants and products are each at their lowest found, and apart, from runs that aren't among those timed here. Atoms count as bonded within 1.22 times the sum of their covalent radii plus 0.1 Å, and hollows of different stacking aren't told apart.", "search": "The learned potential PET-MAD began 18 scans and 40 guesses with the bonds half made, and refined the lowest, which it also tried at 24 other places. Another learned potential climbed from 32 copies of the lowest tops. DFT tried 2 of the lowest paths, and a lower one may exist. Moves between sites and conformers are taken to be faster than the step. One calculator jumped between all these structures, which is the likely cause of any warning on its trajectory's energy.", "known_errors": ["Against 15 barriers of small molecules on Ru, Rh, Ir and NiAl, derived from measurements (three are those of functionals that match molecular beams, one of them RPBE), the mean absolute error was 0.41 eV (46% of the mean size) in rev-vdW-DF2, 0.50 (55%) in r²SCAN+rVV10, 0.35 (39%) in optB88-vdW and 0.16 (18%) in RPBE. On average rev-vdW-DF2 put the 7 from the gas 0.56 eV (77%) too low, the 5 splittings on the surface 0.29 eV (31%) too low and the 3 recombinations 0.28 eV (22%) too high. In rev-vdW-DF2, 29 differences between them of over 0.2 eV (0.87 on average) were 58% off, and 86% had the right sign. So rev-vdW-DF2 missed our pass mark (0.2 eV and 25%, with differences under 50% off and 85% right in sign). RPBE met it. Trends between faces are barely tested. No measured case had a halogen, a precursor or a large ligand, or was on Mo or a silicide.", "A random 162 steps were searched again on PET-MAD alone, about three times as hard and from another seed. In rev-vdW-DF2 its top was over 0.1 eV lower (about 14% of a typical barrier) in 24, and that much higher in 11. Only 10 of the lower ones were converged saddles that lead to the products, and those were at most 0.5 eV lower.", "As a test of the program alone, VASP made r²SCAN+rVV10 single points on the same structures for 1099 steps of smaller fragments without spin. Its barriers differed from our DFT code's by a mean 0.004 eV (0.6% of their mean size), and by at most 0.03."], "outcome": "The top is a saddle that was converged on DFT's forces, with a negative curvature along its mode. DFT relaxations from its two sides gave the structures before and after it. Those could stop at 0.05 eV/Å, so either may be a shelf and no true minimum.", "top_above_the_reactants_eV": {"rev-vdW-DF2": 0.25, "r²SCAN+rVV10": 0.19, "optB88-vdW": 0.26, "RPBE": 0.22, "range": "0.07 eV, 30% of their mean size (0.07 eV without RPBE)"}, "reaction_energy_eV": {"rev-vdW-DF2": -1.25, "r²SCAN+rVV10": -1.41, "optB88-vdW": -1.26, "RPBE": -1.32, "range": "0.16 eV, 12% of their mean size (0.16 eV without RPBE)", "signs": "agree"}, "rates": {"about": "By transition-state theory, at kT/h over the highest in free energy of the top and the two sides, with no tunnelling, diffusion or count of equivalent paths. Where two fragments meet, a constant is per site, and is to be multiplied by both coverages. The adsorbate's atoms vibrate harmonically on a rigid slab, with imaginary modes and those under 50 cm⁻¹ raised to that, which understates the entropy of what is loosely bound.", "°C": [200, 300, 400], "forward": {"rev-vdW-DF2_zero_point_change_to_the_top_eV": -0.05, "rev-vdW-DF2_prefactor_over_the_top_at_300_°C_per_s": "7.8e+12", "log10_rate_constant_per_s": {"rev-vdW-DF2": [10.8, 11.2, 11.5], "r²SCAN+rVV10": [11.3, 11.6, 11.9], "optB88-vdW": [10.7, 11.1, 11.4], "RPBE": [11.0, 11.4, 11.7], "range": [0.6, 0.5, 0.5], "range_without_RPBE": [0.6, 0.5, 0.5]}}, "backward": {"rev-vdW-DF2_zero_point_change_to_the_top_eV": 0.0, "rev-vdW-DF2_prefactor_over_the_top_at_300_°C_per_s": "1.5e+12", "log10_rate_constant_per_s": {"rev-vdW-DF2": [-3.7, -0.9, 1.0], "r²SCAN+rVV10": [-4.8, -1.8, 0.2], "optB88-vdW": [-3.9, -1.1, 0.9], "RPBE": [-4.2, -1.4, 0.6], "range": [1.1, 0.9, 0.8], "range_without_RPBE": [1.1, 0.9, 0.8]}}}, "in_rev-vdW-DF2": {"apart": {"CCHCO*": "C to 3 Ir; C to 1 Ir (×2)", "CHC*": "C to 2 Ir (×2)", "CO*": "C to 1 Ir"}, "along_the_path": {"before": {"eV_against_the_top_on_the_structures_mesh": -0.26, "parting_C2–C4_Å": 1.49, "bonded": "C to 3 Ir; C to 1 Ir (×2)"}, "top": {"eV_against_the_top_on_the_structures_mesh": 0.0, "parting_C2–C4_Å": 1.69, "bonded": "C to 2 Ir (×2); C to 1 Ir"}, "after": {"eV_against_the_top_on_the_structures_mesh": -1.35, "parting_C2–C4_Å": 3.02, "bonded": "C to 2 Ir (×3)"}}, "at_the_top": {"bonds_to_the_slab_Å": {"C1–Ir(s)": [1.96, 1.97], "C2–Ir(s)": [2.25, 2.27], "C4–Ir(s)": [1.91]}, "own_bonds_Å": {"C1–C2": 1.42, "C2–H3": 1.1, "C2–C4": 1.69, "C4–O5": 1.18}, "bader_charge_e": -0.49, "bader_charges_e": {"C1": -0.28, "C2": -0.23, "H3": 0.14, "C4": 0.93, "O5": -1.05}, "work_function_eV": {"clean": 5.81, "with_it": 5.75}, "d_band_centre_of_the_bonded_atoms_when_clean_eV": -2.02, "largest_move_of_a_slab_atom_Å": 0.29, "wavenumbers_cm-1": "365i 62 143 275 345 414 436 491 565 583 753 1041 1198 1846 3008", "structure_Å": "C1 0.00 0.00 1.22; C2 0.02 -1.32 1.75; H3 -0.63 -1.72 2.55; C4 1.56 -1.92 2.13; O5 2.01 -2.07 3.20; Ir(s) -1.35 0.86 0.10; Ir(s) 1.40 0.83 0.10; Ir(s) -1.34 -1.92 0.05; Ir(s) 1.54 -2.03 0.22"}}, "run_times": ["a search for a fragment's poses with the learned potential PET-MAD (85 atoms): 954 s on 16 vCPUs (Intel Xeon).", "a search for a step's saddles with the learned potential PET-MAD (85 atoms): 1,766 s on 16 vCPUs (Intel Xeon).", "rev-vdW-DF2 search for a saddle and its ends in our DFT code, with the learned potential PET-MAD choosing the steps (85 atoms): 2,071 s on 16 vCPUs (Intel Xeon).", "rev-vdW-DF2 relaxation of a slab in our DFT code (80 atoms): 58 s on 16 vCPUs (Intel Xeon).", "rev-vdW-DF2 single point on a slab in our DFT code, with a search for lower electronic states, 3 runs (80 to 85 atoms): 29 to 641 s each on 16 vCPUs (AMD EPYC).", "r²SCAN+rVV10 single point on a slab in our DFT code, with a search for lower electronic states, 2 runs (80 to 85 atoms): 193 to 323 s each on 16 vCPUs (AMD EPYC, Intel Xeon).", "optB88-vdW single point on a slab in our DFT code, with a search for lower electronic states, 2 runs (80 to 85 atoms): 49 to 106 s each on 16 vCPUs (AMD EPYC).", "RPBE single point on a slab in our DFT code, with a search for lower electronic states, 2 runs (80 to 85 atoms): 56 to 145 s each on 16 vCPUs (AMD EPYC, Intel Xeon).", "searches for saddles and their ends with a learned potential, and not DFT (85 atoms): 9 s on one shared H100.", "rev-vdW-DF2 force constants of an adsorbate by finite differences in our DFT code (85 atoms): 2,147 s on 16 vCPUs (Intel Xeon)."]}